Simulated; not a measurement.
{"material": "amorphous Si₀.₇Ti₀.₃O₂ on 4H-SiC", "family": "amorphous insulators on GaN and silicon carbide", "design": {"channel": "4H-SiC", "host": "Si", "guest": "Ti", "share": 0.3, "nitrogen": 0}, "what": "one periodic stack of amorphous Si₀.₇Ti₀.₃O₂ and 4H-SiC(0001), with two interfaces", "formula": "Ti10C120H24O80Si144", "method": "Quenched from the melt with the learned potential PET-MAD, and partly relaxed in r²SCAN with the channel's inner planes held. The barriers use this stack's line-up, HSE06 edges for the channel, and dielectric-dependent PBE0 edges for the vibrating glass. The channel is two mirrored halves, whose backs are capped with hydrogen and face each other across a gap.", "check_against_measurements": {"summary": "Barriers for holes were compared with 18 photoemission values from three groups, mostly of simple oxides on GaN. A change of insulator within one group's values was 0.63 eV off, against 1.03 eV for predicting no change, but among the metal oxides alone it was hardly better than predicting no change. Barriers for electrons failed the same check (1.6 eV off, no better than no change), and oxynitrides, the interface's own dipole and the other properties are unchecked.", "properties": {"barrier for holes": {"bar": "missed, with an error in a change of 0.63 eV, where 0.5 was allowed and predicting no change gives 1.03", "least_change_taken_as_resolved": "0.65 eV"}}, "failed": {"barrier for electrons": "an error in a change of 1.63 eV, against a bar of 0.50 and 1.60 for predicting no change"}}, "known_limit": "Against 12 measured cases on GaN and SiC, ten of this method's conduction edges were within about 0.8 eV, as often high as low. MgO's was about 3 eV too low, and that of an oxide of Al and Ti 1.5 eV too high. So a change in the barrier for electrons between insulators was no better than predicting none.", "caveats": ["By our own rule, a cell is partly crystallised if its cations' strongest Bragg peak is over half a perfect crystal's. Glassy ones have 0.15 to 0.4 of it, and some lie between.", "The hybrid's gaps of these glasses can miss those of real films by about 2 eV either way. Silica's is 9.9 eV against a measured 8.9 (Afanas'ev and Stesmans, 2000), and MgO's barriers on GaN are 2.3 eV for holes and 0.1 for electrons, against a measured 1.2 and 2.8 (Supardan and colleagues, 2019)."], "against_photoemission": "This very pair wasn't compared. In the check's SiO₂ on 4H-SiC, the insulator's conduction edge over the channel's valence edge is 0.13 eV above one group's measured value, and the barrier for holes is 0.88 eV above one group's measured value. This design may miss by another amount.", "quench_ps": 13.8, "partly_crystallised": false, "strongest_bragg_peak_of_the_cations": 0.27, "barriers_ev": {"electrons": 0.819, "holes": 3.256}, "r2scan_gap_at_one_k_point_ev": 2.364, "largest_force_left_ev_angstrom": 0.111, "structure_from_learned_potential": {"lattice_angstrom": [[9.228, 5.328, 0.0], [-9.228, 5.328, 0.0], [0.0, 0.0, 44.832]], "sites_fractional": [["Si", 0.9995, 0.5028, 0.6123], ["Si", 0.1638, 0.8336, 0.6112], ["Si", 0.9981, 0.0066, 0.6088], ["Si", 0.174, 0.3428, 0.6111], ["Si", 0.3364, 0.6759, 0.6122], ["Si", 0.3196, 0.1595, 0.6104], ["Si", 0.5001, 0.5023, 0.6091], ["Si", 0.6702, 0.8336, 0.6105], ["Si", 0.4992, 0.0197, 0.6149], ["Si", 0.6686, 0.3397, 0.6117], ["Si", 0.8345, 0.6703, 0.6111], ["Si", 0.8232, 0.1566, 0.6141], ["C", 0.1665, 0.6679, 0.5976], ["C", 0.33, 0.9994, 0.5975], ["C", 0.1647, 0.1726, 0.5957], ["C", 0.3364, 0.5095, 0.5964], ["C", 0.5038, 0.8455, 0.6002], ["C", 0.4947, 0.3292, 0.5981], ["C", 0.6679, 0.6674, 0.5966], ["C", 0.831, 0.0014, 0.5962], ["C", 0.6677, 0.1721, 0.5984], ["C", 0.834, 0.5035, 0.5973], ["C", 0.9998, 0.838, 0.5971], ["C", 0.9962, 0.3308, 0.6009], ["Si", 0.1666, 0.6666, 0.5554], ["Si", 0.3332, 0.9995, 0.5553], ["Si", 0.1667, 0.168, 0.5544], ["Si", 0.3337, 0.5021, 0.5548], ["Si", 0.5006, 0.8364, 0.5563], ["Si", 0.4988, 0.3319, 0.5554], ["Si", 0.6672, 0.6669, 0.5547], ["Si", 0.8327, 0.0006, 0.5547], ["Si", 0.6668, 0.1671, 0.5558], ["Si", 0.8335, 0.5004, 0.5552], ["Si", 1.0, 0.8338, 0.555], ["Si", 0.9985, 0.3322, 0.5564], ["C", 0.1667, 0.5, 0.5412], ["C", 0.3333, 0.8333, 0.5412], ["C", 0.1667, 1.0, 0.5412], ["C", 0.3333, 0.3333, 0.5412], ["C", 0.5, 0.6667, 0.5412], ["C", 0.5, 0.1667, 0.5412], ["C", 0.6667, 0.5, 0.5412], ["C", 0.8333, 0.8333, 0.5412], ["C", 0.6667, 1.0, 0.5412], ["C", 0.8333, 0.3333, 0.5412], ["C", 0.0, 0.6667, 0.5412], ["C", 0.0, 0.1667, 0.5412], ["Si", 0.1667, 0.5, 0.4989], ["Si", 0.3333, 0.8333, 0.4989], ["Si", 0.1667, 1.0, 0.4989], ["Si", 0.3333, 0.3333, 0.4989], ["Si", 0.5, 0.6667, 0.4989], ["Si", 0.5, 0.1667, 0.4989], ["Si", 0.6667, 0.5, 0.4989], ["Si", 0.8333, 0.8333, 0.4989], ["Si", 0.6667, 1.0, 0.4989], ["Si", 0.8333, 0.3333, 0.4989], ["Si", 0.0, 0.6667, 0.4989], ["Si", 0.0, 0.1667, 0.4989], ["C", 0.1667, 0.6667, 0.4849], ["C", 0.3333, 0.0, 0.4849], ["C", 0.1667, 0.1667, 0.4849], ["C", 0.3333, 0.5, 0.4849], ["C", 0.5, 0.8333, 0.4849], ["C", 0.5, 0.3333, 0.4849], ["C", 0.6667, 0.6667, 0.4849], ["C", 0.8333, 0.0, 0.4849], ["C", 0.6667, 0.1667, 0.4849], ["C", 0.8333, 0.5, 0.4849], ["C", 0.0, 0.8333, 0.4849], ["C", 0.0, 0.3333, 0.4849], ["Si", 0.1667, 0.6667, 0.4428], ["Si", 0.3333, 0.0, 0.4428], ["Si", 0.1667, 0.1667, 0.4428], ["Si", 0.3333, 0.5, 0.4428], ["Si", 0.5, 0.8333, 0.4428], ["Si", 0.5, 0.3333, 0.4428], ["Si", 0.6667, 0.6667, 0.4428], ["Si", 0.8333, 0.0, 0.4428], ["Si", 0.6667, 0.1667, 0.4428], ["Si", 0.8333, 0.5, 0.4428], ["Si", 0.0, 0.8333, 0.4428], ["Si", 0.0, 0.3333, 0.4428], ["C", 1.0, 0.5, 0.4289], ["C", 0.1667, 0.8333, 0.4289], ["C", 0.0, 0.0, 0.4289], ["C", 0.1667, 0.3333, 0.4289], ["C", 0.3333, 0.6667, 0.4289], ["C", 0.3333, 0.1667, 0.4289], ["C", 0.5, 0.5, 0.4289], ["C", 0.6667, 0.8333, 0.4289], ["C", 0.5, 1.0, 0.4289], ["C", 0.6667, 0.3333, 0.4289], ["C", 0.8333, 0.6667, 0.4289], ["C", 0.8333, 0.1667, 0.4289], ["Si", 1.0, 0.5, 0.3866], ["Si", 0.1667, 0.8333, 0.3866], ["Si", 0.0, 0.0, 0.3866], ["Si", 0.1667, 0.3333, 0.3866], ["Si", 0.3333, 0.6667, 0.3866], ["Si", 0.3333, 0.1667, 0.3866], ["Si", 0.5, 0.5, 0.3866], ["Si", 0.6667, 0.8333, 0.3866], ["Si", 0.5, 1.0, 0.3866], ["Si", 0.6667, 0.3333, 0.3866], ["Si", 0.8333, 0.6667, 0.3866], ["Si", 0.8333, 0.1667, 0.3866], ["C", 0.1667, 0.6667, 0.3726], ["C", 0.3333, 0.0, 0.3726], ["C", 0.1667, 0.1667, 0.3726], ["C", 0.3333, 0.5, 0.3726], ["C", 0.5, 0.8333, 0.3726], ["C", 0.5, 0.3333, 0.3726], ["C", 0.6667, 0.6667, 0.3726], ["C", 0.8333, 0.0, 0.3726], ["C", 0.6667, 0.1667, 0.3726], ["C", 0.8333, 0.5, 0.3726], ["C", 0.0, 0.8333, 0.3726], ["C", 0.0, 0.3333, 0.3726], ["H", 0.1667, 0.6667, 0.3487], ["H", 0.3333, 0.0, 0.3487], ["H", 0.1667, 0.1667, 0.3487], ["H", 0.3333, 0.5, 0.3487], ["H", 0.5, 0.8333, 0.3487], ["H", 0.5, 0.3333, 0.3487], ["H", 0.6667, 0.6667, 0.3487], ["H", 0.8333, 0.0, 0.3487], ["H", 0.6667, 0.1667, 0.3487], ["H", 0.8333, 0.5, 0.3487], ["H", 0.0, 0.8333, 0.3487], ["H", 0.0, 0.3333, 0.3487], ["Si", 0.9961, 0.5004, 0.0], ["Si", 0.1655, 0.8352, 0.0002], ["Si", 0.0055, 0.004, 0.9993], ["Si", 0.1681, 0.3349, 0.0003], ["Si", 0.3295, 0.6659, 0.0014], ["Si", 0.3336, 0.1658, 0.9997], ["Si", 0.4935, 0.5016, 0.9988], ["Si", 0.6643, 0.8309, 0.9968], ["Si", 0.4976, 0.004, 0.0001], ["Si", 0.6646, 0.3366, 0.0023], ["Si", 0.8361, 0.6723, 0.0005], ["Si", 0.8299, 0.1709, 0.999], ["C", 0.1632, 0.667, 0.0138], ["C", 0.3315, 0.0004, 0.0147], ["C", 0.1684, 0.1698, 0.014], ["C", 0.3311, 0.5005, 0.0153], ["C", 0.5003, 0.835, 0.0125], ["C", 0.497, 0.3362, 0.0134], ["C", 0.664, 0.6665, 0.0125], ["C", 0.8321, 0.0011, 0.0109], ["C", 0.6651, 0.1681, 0.0149], ["C", 0.8331, 0.5039, 0.0149], ["C", 0.001, 0.8374, 0.0149], ["C", 0.9999, 0.334, 0.0134], ["Si", 0.1656, 0.6665, 0.0561], ["Si", 0.3329, 0.0001, 0.0563], ["Si", 0.167, 0.1671, 0.0561], ["Si", 0.3329, 0.4997, 0.0566], ["Si", 0.5007, 0.8338, 0.0555], ["Si", 0.4991, 0.334, 0.0559], ["Si", 0.6658, 0.6666, 0.0555], ["Si", 0.8327, 0.9999, 0.055], ["Si", 0.6664, 0.1666, 0.0564], ["Si", 0.8337, 0.5011, 0.0565], ["Si", 0.0005, 0.8343, 0.0563], ["Si", 0.0001, 0.3334, 0.0559], ["C", 0.1667, 0.5, 0.0701], ["C", 0.3333, 0.8333, 0.0701], ["C", 0.1667, 1.0, 0.0701], ["C", 0.3333, 0.3333, 0.0701], ["C", 0.5, 0.6667, 0.0701], ["C", 0.5, 0.1667, 0.0701], ["C", 0.6667, 0.5, 0.0701], ["C", 0.8333, 0.8333, 0.0701], ["C", 0.6667, 1.0, 0.0701], ["C", 0.8333, 0.3333, 0.0701], ["C", 0.0, 0.6667, 0.0701], ["C", 0.0, 0.1667, 0.0701], ["Si", 0.1667, 0.5, 0.1123], ["Si", 0.3333, 0.8333, 0.1123], ["Si", 0.1667, 1.0, 0.1123], ["Si", 0.3333, 0.3333, 0.1123], ["Si", 0.5, 0.6667, 0.1123], ["Si", 0.5, 0.1667, 0.1123], ["Si", 0.6667, 0.5, 0.1123], ["Si", 0.8333, 0.8333, 0.1123], ["Si", 0.6667, 1.0, 0.1123], ["Si", 0.8333, 0.3333, 0.1123], ["Si", 0.0, 0.6667, 0.1123], ["Si", 0.0, 0.1667, 0.1123], ["C", 0.1667, 0.6667, 0.1264], ["C", 0.3333, 0.0, 0.1264], ["C", 0.1667, 0.1667, 0.1264], ["C", 0.3333, 0.5, 0.1264], ["C", 0.5, 0.8333, 0.1264], ["C", 0.5, 0.3333, 0.1264], ["C", 0.6667, 0.6667, 0.1264], ["C", 0.8333, 0.0, 0.1264], ["C", 0.6667, 0.1667, 0.1264], ["C", 0.8333, 0.5, 0.1264], ["C", 0.0, 0.8333, 0.1264], ["C", 0.0, 0.3333, 0.1264], ["Si", 0.1667, 0.6667, 0.1685], ["Si", 0.3333, 0.0, 0.1685], ["Si", 0.1667, 0.1667, 0.1685], ["Si", 0.3333, 0.5, 0.1685], ["Si", 0.5, 0.8333, 0.1685], ["Si", 0.5, 0.3333, 0.1685], ["Si", 0.6667, 0.6667, 0.1685], ["Si", 0.8333, 0.0, 0.1685], ["Si", 0.6667, 0.1667, 0.1685], ["Si", 0.8333, 0.5, 0.1685], ["Si", 0.0, 0.8333, 0.1685], ["Si", 0.0, 0.3333, 0.1685], ["C", 1.0, 0.5, 0.1824], ["C", 0.1667, 0.8333, 0.1824], ["C", 0.0, 0.0, 0.1824], ["C", 0.1667, 0.3333, 0.1824], ["C", 0.3333, 0.6667, 0.1824], ["C", 0.3333, 0.1667, 0.1824], ["C", 0.5, 0.5, 0.1824], ["C", 0.6667, 0.8333, 0.1824], ["C", 0.5, 1.0, 0.1824], ["C", 0.6667, 0.3333, 0.1824], ["C", 0.8333, 0.6667, 0.1824], ["C", 0.8333, 0.1667, 0.1824], ["Si", 1.0, 0.5, 0.2246], ["Si", 0.1667, 0.8333, 0.2246], ["Si", 0.0, 0.0, 0.2246], ["Si", 0.1667, 0.3333, 0.2246], ["Si", 0.3333, 0.6667, 0.2246], ["Si", 0.3333, 0.1667, 0.2246], ["Si", 0.5, 0.5, 0.2246], ["Si", 0.6667, 0.8333, 0.2246], ["Si", 0.5, 1.0, 0.2246], ["Si", 0.6667, 0.3333, 0.2246], ["Si", 0.8333, 0.6667, 0.2246], ["Si", 0.8333, 0.1667, 0.2246], ["C", 0.1667, 0.6667, 0.2387], ["C", 0.3333, 0.0, 0.2387], ["C", 0.1667, 0.1667, 0.2387], ["C", 0.3333, 0.5, 0.2387], ["C", 0.5, 0.8333, 0.2387], ["C", 0.5, 0.3333, 0.2387], ["C", 0.6667, 0.6667, 0.2387], ["C", 0.8333, 0.0, 0.2387], ["C", 0.6667, 0.1667, 0.2387], ["C", 0.8333, 0.5, 0.2387], ["C", 0.0, 0.8333, 0.2387], ["C", 0.0, 0.3333, 0.2387], ["H", 0.1667, 0.6667, 0.2626], ["H", 0.3333, 0.0, 0.2626], ["H", 0.1667, 0.1667, 0.2626], ["H", 0.3333, 0.5, 0.2626], ["H", 0.5, 0.8333, 0.2626], ["H", 0.5, 0.3333, 0.2626], ["H", 0.6667, 0.6667, 0.2626], ["H", 0.8333, 0.0, 0.2626], ["H", 0.6667, 0.1667, 0.2626], ["H", 0.8333, 0.5, 0.2626], ["H", 0.0, 0.8333, 0.2626], ["H", 0.0, 0.3333, 0.2626], ["O", 0.6273, 0.2091, 0.7019], ["O", 0.4021, 0.5743, 0.692], ["O", 0.3238, 0.8571, 0.7619], ["O", 0.9662, 0.644, 0.7078], ["O", 0.6832, 0.9272, 0.9051], ["O", 0.0697, 0.1408, 0.9039], ["Ti", 0.2406, 0.1863, 0.7279], ["Si", 0.8149, 0.3415, 0.9509], ["O", 0.8472, 0.3916, 0.7352], ["Si", 0.7209, 0.9543, 0.6705], ["O", 0.0927, 0.8787, 0.7747], ["O", 0.8575, 0.6983, 0.9645], ["Si", 0.8594, 0.344, 0.8864], ["O", 0.5581, 0.8776, 0.6848], ["O", 0.1899, 0.3452, 0.9625], ["O", 0.585, 0.3168, 0.7554], ["O", 0.4596, 0.7551, 0.8701], ["Si", 0.5453, 0.9116, 0.8856], ["O", 0.15, 0.3631, 0.8063], ["Ti", 0.3105, 0.4973, 0.8277], ["O", 0.2721, 0.1217, 0.6461], ["O", 0.909, 0.163, 0.8384], ["O", 0.4142, 0.4902, 0.86], ["Si", 0.3198, 0.5077, 0.9484], ["O", 0.4311, 0.9027, 0.9102], ["Si", 0.2649, 0.9645, 0.7709], ["O", 0.4896, 0.0156, 0.9642], ["O", 0.6861, 0.1273, 0.7502], ["O", 0.7816, 0.1051, 0.6503], ["O", 0.1617, 0.8349, 0.9637], ["Si", 0.9205, 0.7774, 0.7725], ["O", 0.0336, 0.0143, 0.9633], ["O", 0.7706, 0.3065, 0.8549], ["O", 0.356, 0.3532, 0.7463], ["O", 0.3398, 0.2927, 0.91], ["O", 0.6911, 0.6656, 0.8512], ["O", 0.1971, 0.7593, 0.8804], ["O", 0.34, 0.6924, 0.6486], ["O", 0.0624, 0.9515, 0.6948], ["O", 0.9573, 0.7089, 0.8502], ["Ti", 0.9009, 0.0442, 0.8881], ["Si", 0.4042, 0.7242, 0.6824], ["O", 0.9149, 0.1387, 0.7826], ["O", 0.6769, 0.3416, 0.9663], ["O", 0.6732, 0.3459, 0.6483], ["Ti", 0.3798, 0.0163, 0.9321], ["O", 0.6981, 0.8307, 0.6463], ["Si", 0.0273, 0.1962, 0.8106], ["O", 0.3292, 0.0522, 0.8021], ["O", 0.4794, 0.1598, 0.9054], ["O", 0.6029, 0.651, 0.9078], ["O", 0.1156, 0.5949, 0.7482], ["O", 0.1494, 0.8239, 0.6479], ["Si", 0.574, 0.5632, 0.8756], ["Si", 0.3072, 0.1736, 0.8197], ["O", 0.2124, 0.364, 0.6464], ["Ti", 0.9979, 0.6718, 0.6678], ["Si", 0.4931, 0.3895, 0.7686], ["O", 0.2939, 0.7458, 0.7046], ["Si", 0.7493, 0.159, 0.8399], ["O", 0.6884, 0.1333, 0.8066], ["O", 0.5883, 0.5638, 0.7708], ["O", 0.4648, 0.507, 0.9624], ["O", 0.0531, 0.1016, 0.7389], ["O", 0.85, 0.6714, 0.6477], ["O", 0.4951, 0.0744, 0.6503], ["Si", 0.8551, 0.7763, 0.8407], ["O", 0.3352, 0.1602, 0.9634], ["Ti", 0.2741, 0.6398, 0.883], ["O", 0.5047, 0.5032, 0.6452], ["O", 0.8533, 0.7881, 0.8042], ["O", 0.8658, 0.8294, 0.7429], ["O", 0.8223, 0.198, 0.9628], ["O", 0.6577, 0.8155, 0.9598], ["O", 0.9978, 0.0256, 0.6453], ["O", 0.5882, 0.4204, 0.8817], ["O", 0.8845, 0.2104, 0.8929], ["Si", 0.6804, 0.2631, 0.7357], ["O", 0.9028, 0.9269, 0.8576], ["O", 0.9672, 0.4787, 0.9637], ["O", 0.3159, 0.6415, 0.9654], ["O", 0.4566, 0.2927, 0.6848], ["O", 0.4128, 0.3278, 0.8017], ["Ti", 0.5389, 0.7071, 0.7745], ["O", 0.1922, 0.2197, 0.6892], ["Si", 0.2805, 0.7173, 0.7406], ["Ti", 0.0046, 0.828, 0.9395], ["O", 0.434, 0.6569, 0.8075], ["O", 0.3069, 0.0741, 0.7428], ["O", 0.8693, 0.8825, 0.919], ["O", 0.2852, 0.5299, 0.9148], ["O", 0.2017, 0.5454, 0.849], ["Si", 0.9445, 0.96, 0.7189], ["O", 0.9626, 0.7025, 0.9096], ["O", 0.3601, 0.193, 0.8543], ["O", 0.0015, 0.5225, 0.6489], ["O", 0.7831, 0.3527, 0.9167], ["O", 0.6655, 0.9002, 0.7768], ["Si", 0.5549, 0.2262, 0.6714], ["O", 0.134, 0.1269, 0.8172], ["O", 0.8283, 0.9769, 0.6985], ["O", 0.3991, 0.6703, 0.7481], ["O", 0.8875, 0.6154, 0.7653], ["Si", 0.4405, 0.2659, 0.8863], ["Ti", 0.1964, 0.1589, 0.9335], ["Si", 0.1326, 0.0755, 0.6677], ["O", 0.626, 0.0297, 0.86], ["Si", 0.9546, 0.5618, 0.739], ["O", 0.1924, 0.9923, 0.9199], ["Ti", 0.3677, 0.4093, 0.6727], ["Si", 0.6972, 0.8034, 0.9253], ["O", 0.9934, 0.5065, 0.8821], ["Si", 0.023, 0.6723, 0.8793], ["Si", 0.7403, 0.074, 0.7783]]}, "structure_after_r2scan": {"lattice_angstrom": [[9.228, 5.328, 0.0], [-9.228, 5.328, 0.0], [0.0, 0.0, 44.832]], "sites_fractional": [["Si", 0.9992, 0.5003, 0.6124], ["Si", 0.1648, 0.8312, 0.6107], ["Si", 0.9986, 0.0034, 0.6085], ["Si", 0.1726, 0.3392, 0.6111], ["Si", 0.3375, 0.6729, 0.6125], ["Si", 0.3213, 0.158, 0.6096], ["Si", 0.4995, 0.4965, 0.6096], ["Si", 0.6711, 0.8307, 0.6106], ["Si", 0.4983, 0.0125, 0.6147], ["Si", 0.6654, 0.3336, 0.6125], ["Si", 0.8344, 0.6672, 0.6113], ["Si", 0.8237, 0.1527, 0.6146], ["C", 0.1674, 0.6652, 0.5976], ["C", 0.331, 0.9971, 0.5971], ["C", 0.1648, 0.1703, 0.5955], ["C", 0.3366, 0.5063, 0.5969], ["C", 0.504, 0.8415, 0.6], ["C", 0.4955, 0.3266, 0.5975], ["C", 0.6665, 0.6633, 0.5969], ["C", 0.8313, 0.9987, 0.5961], ["C", 0.6674, 0.1681, 0.5989], ["C", 0.832, 0.499, 0.5979], ["C", 0.9997, 0.8348, 0.5969], ["C", 0.9958, 0.3284, 0.601], ["Si", 0.1669, 0.6662, 0.5555], ["Si", 0.3334, 0.9991, 0.5551], ["Si", 0.1666, 0.1677, 0.5543], ["Si", 0.3339, 0.5016, 0.5551], ["Si", 0.5008, 0.8357, 0.5563], ["Si", 0.499, 0.3315, 0.5552], ["Si", 0.6669, 0.666, 0.5549], ["Si", 0.8327, 0.0003, 0.5547], ["Si", 0.6669, 0.1665, 0.5561], ["Si", 0.8328, 0.4995, 0.5556], ["Si", 0.9998, 0.8333, 0.5549], ["Si", 0.9983, 0.3316, 0.5564], ["C", 0.1667, 0.5, 0.5412], ["C", 0.3333, 0.8333, 0.5412], ["C", 0.1667, 1.0, 0.5412], ["C", 0.3333, 0.3333, 0.5412], ["C", 0.5, 0.6667, 0.5412], ["C", 0.5, 0.1667, 0.5412], ["C", 0.6667, 0.5, 0.5412], ["C", 0.8333, 0.8333, 0.5412], ["C", 0.6667, 1.0, 0.5412], ["C", 0.8333, 0.3333, 0.5412], ["C", 0.0, 0.6667, 0.5412], ["C", 0.0, 0.1667, 0.5412], ["Si", 0.1667, 0.5, 0.4989], ["Si", 0.3333, 0.8333, 0.4989], ["Si", 0.1667, 1.0, 0.4989], ["Si", 0.3333, 0.3333, 0.4989], ["Si", 0.5, 0.6667, 0.4989], ["Si", 0.5, 0.1667, 0.4989], ["Si", 0.6667, 0.5, 0.4989], ["Si", 0.8333, 0.8333, 0.4989], ["Si", 0.6667, 1.0, 0.4989], ["Si", 0.8333, 0.3333, 0.4989], ["Si", 0.0, 0.6667, 0.4989], ["Si", 0.0, 0.1667, 0.4989], ["C", 0.1667, 0.6667, 0.4849], ["C", 0.3333, 0.0, 0.4849], ["C", 0.1667, 0.1667, 0.4849], ["C", 0.3333, 0.5, 0.4849], ["C", 0.5, 0.8333, 0.4849], ["C", 0.5, 0.3333, 0.4849], ["C", 0.6667, 0.6667, 0.4849], ["C", 0.8333, 0.0, 0.4849], ["C", 0.6667, 0.1667, 0.4849], ["C", 0.8333, 0.5, 0.4849], ["C", 0.0, 0.8333, 0.4849], ["C", 0.0, 0.3333, 0.4849], ["Si", 0.1667, 0.6667, 0.4428], ["Si", 0.3333, 0.0, 0.4428], ["Si", 0.1667, 0.1667, 0.4428], ["Si", 0.3333, 0.5, 0.4428], ["Si", 0.5, 0.8333, 0.4428], ["Si", 0.5, 0.3333, 0.4428], ["Si", 0.6667, 0.6667, 0.4428], ["Si", 0.8333, 0.0, 0.4428], ["Si", 0.6667, 0.1667, 0.4428], ["Si", 0.8333, 0.5, 0.4428], ["Si", 0.0, 0.8333, 0.4428], ["Si", 0.0, 0.3333, 0.4428], ["C", 1.0, 0.5, 0.4289], ["C", 0.1667, 0.8333, 0.4289], ["C", 0.0, 0.0, 0.4289], ["C", 0.1667, 0.3333, 0.4289], ["C", 0.3333, 0.6667, 0.4289], ["C", 0.3333, 0.1667, 0.4289], ["C", 0.5, 0.5, 0.4289], ["C", 0.6667, 0.8333, 0.4289], ["C", 0.5, 1.0, 0.4289], ["C", 0.6667, 0.3333, 0.4289], ["C", 0.8333, 0.6667, 0.4289], ["C", 0.8333, 0.1667, 0.4289], ["Si", 1.0, 0.5, 0.3866], ["Si", 0.1667, 0.8333, 0.3866], ["Si", 0.0, 0.0, 0.3866], ["Si", 0.1667, 0.3333, 0.3866], ["Si", 0.3333, 0.6667, 0.3866], ["Si", 0.3333, 0.1667, 0.3866], ["Si", 0.5, 0.5, 0.3866], ["Si", 0.6667, 0.8333, 0.3866], ["Si", 0.5, 1.0, 0.3866], ["Si", 0.6667, 0.3333, 0.3866], ["Si", 0.8333, 0.6667, 0.3866], ["Si", 0.8333, 0.1667, 0.3866], ["C", 0.1667, 0.6667, 0.3726], ["C", 0.3333, 0.0, 0.3726], ["C", 0.1667, 0.1667, 0.3726], ["C", 0.3333, 0.5, 0.3726], ["C", 0.5, 0.8333, 0.3726], ["C", 0.5, 0.3333, 0.3726], ["C", 0.6667, 0.6667, 0.3726], ["C", 0.8333, 0.0, 0.3726], ["C", 0.6667, 0.1667, 0.3726], ["C", 0.8333, 0.5, 0.3726], ["C", 0.0, 0.8333, 0.3726], ["C", 0.0, 0.3333, 0.3726], ["H", 0.1667, 0.6667, 0.3487], ["H", 0.3333, 0.0, 0.3487], ["H", 0.1667, 0.1667, 0.3487], ["H", 0.3333, 0.5, 0.3487], ["H", 0.5, 0.8333, 0.3487], ["H", 0.5, 0.3333, 0.3487], ["H", 0.6667, 0.6667, 0.3487], ["H", 0.8333, 0.0, 0.3487], ["H", 0.6667, 0.1667, 0.3487], ["H", 0.8333, 0.5, 0.3487], ["H", 0.0, 0.8333, 0.3487], ["H", 0.0, 0.3333, 0.3487], ["Si", 0.9966, 0.4977, 1.0], ["Si", 0.1672, 0.8324, 0.0004], ["Si", 0.0067, 0.0016, 0.9988], ["Si", 0.1684, 0.3328, 0.0003], ["Si", 0.3302, 0.6635, 0.0011], ["Si", 0.3348, 0.1635, 0.9996], ["Si", 0.4949, 0.4994, 0.9989], ["Si", 0.6661, 0.8284, 0.9966], ["Si", 0.499, 0.0009, 0.0004], ["Si", 0.6658, 0.3344, 0.0017], ["Si", 0.837, 0.6694, 0.0004], ["Si", 0.831, 0.1686, 0.9991], ["C", 0.1642, 0.6644, 0.0138], ["C", 0.3328, 0.9984, 0.0147], ["C", 0.169, 0.1676, 0.0137], ["C", 0.3319, 0.4988, 0.0152], ["C", 0.5014, 0.8323, 0.0123], ["C", 0.4984, 0.3341, 0.0131], ["C", 0.6655, 0.6648, 0.0124], ["C", 0.8333, 0.9991, 0.0105], ["C", 0.6658, 0.1662, 0.0147], ["C", 0.8336, 0.5016, 0.0148], ["C", 0.002, 0.8353, 0.0146], ["C", 0.0006, 0.3321, 0.0135], ["Si", 0.1656, 0.6659, 0.0561], ["Si", 0.333, 0.9998, 0.0563], ["Si", 0.1671, 0.1667, 0.0559], ["Si", 0.3329, 0.4994, 0.0566], ["Si", 0.5008, 0.8332, 0.0554], ["Si", 0.4994, 0.3337, 0.0558], ["Si", 0.6661, 0.6662, 0.0554], ["Si", 0.833, 0.9995, 0.0549], ["Si", 0.6664, 0.1663, 0.0563], ["Si", 0.8337, 0.5007, 0.0564], ["Si", 0.0006, 0.834, 0.0562], ["Si", 0.0003, 0.3331, 0.0559], ["C", 0.1667, 0.5, 0.0701], ["C", 0.3333, 0.8333, 0.0701], ["C", 0.1667, 1.0, 0.0701], ["C", 0.3333, 0.3333, 0.0701], ["C", 0.5, 0.6667, 0.0701], ["C", 0.5, 0.1667, 0.0701], ["C", 0.6667, 0.5, 0.0701], ["C", 0.8333, 0.8333, 0.0701], ["C", 0.6667, 1.0, 0.0701], ["C", 0.8333, 0.3333, 0.0701], ["C", 0.0, 0.6667, 0.0701], ["C", 0.0, 0.1667, 0.0701], ["Si", 0.1667, 0.5, 0.1123], ["Si", 0.3333, 0.8333, 0.1123], ["Si", 0.1667, 1.0, 0.1123], ["Si", 0.3333, 0.3333, 0.1123], ["Si", 0.5, 0.6667, 0.1123], ["Si", 0.5, 0.1667, 0.1123], ["Si", 0.6667, 0.5, 0.1123], ["Si", 0.8333, 0.8333, 0.1123], ["Si", 0.6667, 1.0, 0.1123], ["Si", 0.8333, 0.3333, 0.1123], ["Si", 0.0, 0.6667, 0.1123], ["Si", 0.0, 0.1667, 0.1123], ["C", 0.1667, 0.6667, 0.1264], ["C", 0.3333, 0.0, 0.1264], ["C", 0.1667, 0.1667, 0.1264], ["C", 0.3333, 0.5, 0.1264], ["C", 0.5, 0.8333, 0.1264], ["C", 0.5, 0.3333, 0.1264], ["C", 0.6667, 0.6667, 0.1264], ["C", 0.8333, 0.0, 0.1264], ["C", 0.6667, 0.1667, 0.1264], ["C", 0.8333, 0.5, 0.1264], ["C", 0.0, 0.8333, 0.1264], ["C", 0.0, 0.3333, 0.1264], ["Si", 0.1667, 0.6667, 0.1685], ["Si", 0.3333, 0.0, 0.1685], ["Si", 0.1667, 0.1667, 0.1685], ["Si", 0.3333, 0.5, 0.1685], ["Si", 0.5, 0.8333, 0.1685], ["Si", 0.5, 0.3333, 0.1685], ["Si", 0.6667, 0.6667, 0.1685], ["Si", 0.8333, 0.0, 0.1685], ["Si", 0.6667, 0.1667, 0.1685], ["Si", 0.8333, 0.5, 0.1685], ["Si", 0.0, 0.8333, 0.1685], ["Si", 0.0, 0.3333, 0.1685], ["C", 1.0, 0.5, 0.1824], ["C", 0.1667, 0.8333, 0.1824], ["C", 0.0, 0.0, 0.1824], ["C", 0.1667, 0.3333, 0.1824], ["C", 0.3333, 0.6667, 0.1824], ["C", 0.3333, 0.1667, 0.1824], ["C", 0.5, 0.5, 0.1824], ["C", 0.6667, 0.8333, 0.1824], ["C", 0.5, 1.0, 0.1824], ["C", 0.6667, 0.3333, 0.1824], ["C", 0.8333, 0.6667, 0.1824], ["C", 0.8333, 0.1667, 0.1824], ["Si", 1.0, 0.5, 0.2246], ["Si", 0.1667, 0.8333, 0.2246], ["Si", 0.0, 0.0, 0.2246], ["Si", 0.1667, 0.3333, 0.2246], ["Si", 0.3333, 0.6667, 0.2246], ["Si", 0.3333, 0.1667, 0.2246], ["Si", 0.5, 0.5, 0.2246], ["Si", 0.6667, 0.8333, 0.2246], ["Si", 0.5, 1.0, 0.2246], ["Si", 0.6667, 0.3333, 0.2246], ["Si", 0.8333, 0.6667, 0.2246], ["Si", 0.8333, 0.1667, 0.2246], ["C", 0.1667, 0.6667, 0.2387], ["C", 0.3333, 0.0, 0.2387], ["C", 0.1667, 0.1667, 0.2387], ["C", 0.3333, 0.5, 0.2387], ["C", 0.5, 0.8333, 0.2387], ["C", 0.5, 0.3333, 0.2387], ["C", 0.6667, 0.6667, 0.2387], ["C", 0.8333, 0.0, 0.2387], ["C", 0.6667, 0.1667, 0.2387], ["C", 0.8333, 0.5, 0.2387], ["C", 0.0, 0.8333, 0.2387], ["C", 0.0, 0.3333, 0.2387], ["H", 0.1667, 0.6667, 0.2626], ["H", 0.3333, 0.0, 0.2626], ["H", 0.1667, 0.1667, 0.2626], ["H", 0.3333, 0.5, 0.2626], ["H", 0.5, 0.8333, 0.2626], ["H", 0.5, 0.3333, 0.2626], ["H", 0.6667, 0.6667, 0.2626], ["H", 0.8333, 0.0, 0.2626], ["H", 0.6667, 0.1667, 0.2626], ["H", 0.8333, 0.5, 0.2626], ["H", 0.0, 0.8333, 0.2626], ["H", 0.0, 0.3333, 0.2626], ["O", 0.6317, 0.1883, 0.7019], ["O", 0.402, 0.562, 0.6913], ["O", 0.3315, 0.8287, 0.7646], ["O", 0.9813, 0.6383, 0.7076], ["O", 0.6896, 0.9145, 0.9044], ["O", 0.0799, 0.1236, 0.9009], ["Ti", 0.2758, 0.1697, 0.7251], ["Si", 0.8182, 0.337, 0.9506], ["O", 0.8571, 0.3783, 0.7321], ["Si", 0.7328, 0.9487, 0.6712], ["O", 0.1051, 0.8614, 0.7747], ["O", 0.8597, 0.6915, 0.9643], ["Si", 0.8721, 0.3303, 0.8866], ["O", 0.5702, 0.8669, 0.6861], ["O", 0.1898, 0.3426, 0.9624], ["O", 0.6015, 0.2941, 0.7565], ["O", 0.4679, 0.7456, 0.8693], ["Si", 0.5519, 0.901, 0.8854], ["O", 0.1574, 0.3376, 0.8079], ["Ti", 0.3156, 0.4787, 0.8285], ["O", 0.2777, 0.1237, 0.6454], ["O", 0.9194, 0.1391, 0.8394], ["O", 0.4182, 0.4766, 0.8613], ["Si", 0.3212, 0.5033, 0.9488], ["O", 0.4359, 0.8897, 0.9099], ["Si", 0.2774, 0.9421, 0.7718], ["O", 0.4929, 0.0071, 0.9642], ["O", 0.7131, 0.1143, 0.7496], ["O", 0.786, 0.0991, 0.6508], ["O", 0.1667, 0.8296, 0.9638], ["Si", 0.933, 0.7616, 0.7718], ["O", 0.0371, 0.0083, 0.9627], ["O", 0.7909, 0.2956, 0.8541], ["O", 0.3747, 0.3301, 0.7463], ["O", 0.345, 0.2797, 0.9097], ["O", 0.6931, 0.6438, 0.85], ["O", 0.2047, 0.7487, 0.8793], ["O", 0.3474, 0.6914, 0.649], ["O", 0.0707, 0.9362, 0.6923], ["O", 0.9579, 0.6822, 0.8502], ["Ti", 0.9094, 0.0284, 0.8866], ["Si", 0.4132, 0.7177, 0.6826], ["O", 0.9282, 0.1064, 0.7833], ["O", 0.6799, 0.3382, 0.9655], ["O", 0.6591, 0.3304, 0.6493], ["Ti", 0.3823, 0.0009, 0.9325], ["O", 0.7042, 0.8267, 0.646], ["Si", 0.0388, 0.169, 0.8116], ["O", 0.3412, 0.0281, 0.8031], ["O", 0.4872, 0.1476, 0.9068], ["O", 0.6124, 0.6405, 0.9075], ["O", 0.1243, 0.5722, 0.7468], ["O", 0.1538, 0.8225, 0.6473], ["Si", 0.5806, 0.5488, 0.8759], ["Si", 0.3208, 0.1514, 0.8204], ["O", 0.2088, 0.3593, 0.6467], ["Ti", 0.0023, 0.6728, 0.6676], ["Si", 0.509, 0.367, 0.7694], ["O", 0.3092, 0.7404, 0.7061], ["Si", 0.7633, 0.144, 0.84], ["O", 0.7076, 0.1168, 0.8062], ["O", 0.6017, 0.5418, 0.771], ["O", 0.4659, 0.5031, 0.9625], ["O", 0.0854, 0.0863, 0.7376], ["O", 0.8519, 0.6691, 0.6479], ["O", 0.4919, 0.0567, 0.6507], ["Si", 0.8589, 0.7525, 0.8401], ["O", 0.3365, 0.1542, 0.9632], ["Ti", 0.2825, 0.63, 0.8822], ["O", 0.4998, 0.482, 0.6458], ["O", 0.862, 0.7668, 0.8036], ["O", 0.8815, 0.8188, 0.7425], ["O", 0.8248, 0.1944, 0.9628], ["O", 0.6628, 0.8097, 0.9594], ["O", 0.0016, 0.0229, 0.6449], ["O", 0.5947, 0.406, 0.882], ["O", 0.8932, 0.1949, 0.8932], ["Si", 0.6948, 0.2437, 0.7354], ["O", 0.9072, 0.9028, 0.8571], ["O", 0.9687, 0.4759, 0.9635], ["O", 0.3165, 0.6381, 0.965], ["O", 0.4419, 0.2556, 0.6888], ["O", 0.4278, 0.3035, 0.802], ["Ti", 0.5488, 0.683, 0.7745], ["O", 0.1901, 0.2077, 0.6891], ["Si", 0.291, 0.6962, 0.7415], ["Ti", 0.0085, 0.8168, 0.9396], ["O", 0.4452, 0.6325, 0.8075], ["O", 0.3257, 0.0493, 0.7431], ["O", 0.8759, 0.8709, 0.9186], ["O", 0.2931, 0.5222, 0.9145], ["O", 0.2112, 0.5392, 0.8474], ["Si", 0.9629, 0.9507, 0.7186], ["O", 0.9729, 0.6905, 0.9099], ["O", 0.3728, 0.175, 0.855], ["O", 0.0022, 0.5217, 0.6488], ["O", 0.7912, 0.3417, 0.9159], ["O", 0.6717, 0.8783, 0.7764], ["Si", 0.55, 0.2043, 0.6728], ["O", 0.1474, 0.1034, 0.8183], ["O", 0.8444, 0.9694, 0.6985], ["O", 0.4066, 0.6438, 0.7483], ["O", 0.9, 0.5997, 0.7643], ["Si", 0.4481, 0.2514, 0.8871], ["Ti", 0.1999, 0.1465, 0.9331], ["Si", 0.1362, 0.0684, 0.6669], ["O", 0.6334, 0.0203, 0.8599], ["Si", 0.966, 0.547, 0.7376], ["O", 0.1978, 0.9812, 0.9197], ["Ti", 0.3574, 0.3939, 0.6726], ["Si", 0.7037, 0.7935, 0.9253], ["O", 0.0084, 0.4935, 0.8831], ["Si", 0.0305, 0.6567, 0.8795], ["Si", 0.7559, 0.0525, 0.7783]]}, "definitions": "The barrier for holes is the channel's valence edge less the insulator's, and that for electrons is the insulator's conduction edge less the channel's. By our own rule, the glass's valence edge passes over one filled level for every 20 anions, which in oxides usually puts it 0.2 to 0.7 eV under the highest, and with nitrogen can put it further. Its conduction edge passes over up to as many empty levels that are spread over fewer than ten atoms.", "run_times": ["r²SCAN and HSE06 on the channel's crystal (8 atoms): 8 s on 16 vCPUs (Intel Xeon).", "melt, quench and vibrations of the glass with PET-MAD, 6 runs (111 atoms): 951 to 2,157 s each on 4 vCPUs (AMD EPYC, Intel Xeon).", "r²SCAN relaxation of the glass in the DFT code, 6 runs (111 atoms): 108 to 285 s each on 16 vCPUs (AMD EPYC).", "levels of the glass in the DFT code, once with HSE06 and twice with dielectric-dependent PBE0, 6 runs (111 atoms): 272 to 908 s each on 16 vCPUs (AMD EPYC, Intel Xeon).", "melt and quench of the insulator on the channel with PET-MAD, 10 runs (282 atoms): 1,135 to 5,177 s each on 16 vCPUs (AMD EPYC).", "r²SCAN relaxation of the stack in the DFT code, 10 runs (378 atoms): 194 to 346 s each on 16 vCPUs (AMD EPYC, Intel Xeon)."]}